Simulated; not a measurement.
{"formula": "Ti4VSiSb2", "space_group": "I4/mcm", "property": "magnetic ground state among collinear orders", "method": {"name": "r²SCAN", "program": "dft", "known_error": "On metals of V to Ni other than oxides and halides in our tests, it told rightly whether a magnet has a net moment or is an antiferromagnet in 82 of 96, made strong magnets' net moments 14% too large on average, and gave moments to 13 of 22 that have no magnetic order. Its competing phases and elements may have used any of our builds. Put on one zero, their energies agreed within 0.13 meV per atom in nine of ten, but about one magnetic run in fifty ended in another state."}, "notes": ["The moments are spins alone, and a site's is that within a sphere whose radius is about 0.4 of its atom's shortest bond.", "The values with spin–orbit coupling rest on a further run, with no atom moved and the spins started along c. All the others leave it out.", "Plain r²SCAN's moments in the antiferromagnetic metals that we tested were about right where the measured ones are large, but 1 to 2 μB too high where those are about 2 μB or less. Plain r²SCAN also gives moments, small or large, to many metals that have no magnetic order."], "caution": "Some of these results are doubtful; see the notes after them.", "values": {"magnetic_order": "antiferromagnetic", "kind_of_order_is_decided_in_this_method": true, "net_moment_μB_per_formula_unit": 0.0, "site_moments_μB": {"V": [1.41, -1.41]}, "with_spin_orbit": {"sizes_of_spin_moments_μB": {"V": 1.41}}, "without_it_on_the_same_k_points": {"sizes_of_spin_moments_μB": {"V": 1.41}}, "list_of_orders": [{"order": "the ground state's order (spins opposed in all of the V–V pairs at 2.53 Å and half at 7.28 Å)", "energy_meV_per_magnetic_atom": -50}, {"order": "spins opposed in all of the V–V pairs at 2.53 Å and all at 7.28 Å", "energy_meV_per_magnetic_atom": -48}, {"order": "spins opposed in all of the V–V pairs at 2.53 Å and none at 7.28 Å", "energy_meV_per_magnetic_atom": -40}, {"order": "weak moments (0.1 μB on V)", "energy_meV_per_magnetic_atom": 0}]}, "structure": {"cell": {"a": 10.336, "c": 5.064}, "sites": [["Ti", "16k", 0.0743, 0.2101, 0], ["V", "4b", 0, 0.5, 0.25], ["Si", "4a", 0, 0, 0.25], ["Sb", "8h", 0.1615, 0.6615, 0]], "relaxed_in": "r²SCAN", "starting_structure": "a calculated one, made by putting other elements into a structure from the Materials Project or the Crystallography Open Database and relaxing it with the learned potential PET-OMat"}, "ground_state": {"method": "r²SCAN", "program": "dft", "energy_above_hull_meV_per_atom": 0}, "notes_on_the_results": {"notes": ["By their coarse meshes of k-points, the list's energies can be several meV off.", "Spins are opposed in all of the V–V pairs at 2.53 Å. Only some starts reach its moments, and DFT often gives such a metal moments that the real one lacks, so this one's may not be real.", "This is the lowest state found from nine collinear starts. The list's distances and energies, per V, are from rougher runs with fewer k-points, on the structure relaxed from parallel spins. With the two compared states relaxed and with the full k-points, this state lies 59 meV per V below the state with weak moments. The list leaves out further states, from +0.8 up."]}}